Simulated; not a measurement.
{"material": "amorphous SiO₂/largely crystalline HfO₂ with an oxide layer of 75% Ge and 25% Ti", "family": "dipole layers between amorphous silica and largely crystalline hafnia", "design": {"dopant": "Ge", "codopant": "Ti", "share": 25}, "added_cations_1e14_per_cm2": {"Ge": 5.44, "Ti": 1.81}, "method": "Learned potentials made this structure. NEP89 quenched the two films, and PET-MAD relaxed them, and then, with every mass set to 25 u, melted the middle of the stack at 5000 K, held it at 3200 K for 4.5 ps, cooled it to 1400 K in 9 ps and then to 100 K, and relaxed it. r²SCAN at 500 eV (PAW, Γ point, dipole correction) then relaxed it for up to 12 steps, towards 0.12 eV/Å. Atoms tagged 0 stayed where the potentials put them, and those tagged 2 moved as one body. The undoped stacks' and crystalline oxides' values were calculated beforehand in the DFT code, with the same PAW files. A threshold shift is the vacuum step of a blank, which is the same stack with a layer of HfO₂, less this stack's.", "check_against_measurements": "This method missed its check: for six elements, differences between mean shifts were 0.32 V off, where 0.25 was allowed and predicting no change gives 0.44. That supports a large change's direction, and not its size. The other quantities are unchecked. No measured shift was compared for Ge. Measured with Ti alone, in other stacks: about +0.25 V for 1 nm of its oxide (Maeng et al., Applied Physics Letters 96, 082905, 2010).", "limits": "There is no silicon channel, gate metal or fixed charge, and the layer was put at the interface by hand. The potentials have no explicit long-range electrostatics. PET-MAD's energies favour large dipoles more than r²SCAN's do, so it probably exaggerates differences between layers. The slab's free faces can set its gap. The melt's height is fixed by an assumed volume for each oxide, which the added thickness mostly repeats.", "note": "This is one small glass. Its step scatters from glass to glass by 0.6 to 1.2 V, depending on the layer, so only the mean of many is a prediction. A state's shares are as the DFT code divides it among the atoms, and another division would give other shares.", "zero_of_the_shifts": "The blank only adds HfO₂ to HfO₂, which should shift nothing, yet its vacuum step lies 0.26 ± 0.05 V from that of the stack with no layer, for an unknown cause. So the zero of these shifts is unsure by about that much, and those from the blank were mostly more negative than the measured ones. This layer's mean shift is negative from the blank and positive from the stack with no layer, so the calculation doesn't show which way it moves a threshold.", "threshold_shift_of_all_cells_V": {"mean": -0.03, "standard_error": 0.064, "cells": 124, "mean_from_the_stack_with_no_layer": 0.237}, "r2SCAN": {"vacuum_step_hafnia_less_silica_eV": -2.033, "slab_gap_eV": 3.731, "highest_filled_state_shares": {"O": 0.95, "Si": 0.0, "Hf": 0.03, "Ti": 0.0, "Ge": 0.01}, "lowest_empty_state_shares": {"O": 0.24, "Si": 0.01, "Hf": 0.03, "Ti": 0.66, "Ge": 0.06}, "threshold_shift_V": -0.353, "largest_force_left_eV_per_angstrom": 0.442, "dopants": {"Ge": {"effective_coordination_number": 4.39, "oxygen_bond_angstrom": 1.797, "share_of_its_oxygens_on_Si": 0.32, "share_of_its_oxygens_on_Hf": 0.55}, "Ti": {"effective_coordination_number": 4.08, "oxygen_bond_angstrom": 1.871, "share_of_its_oxygens_on_Si": 0.33, "share_of_its_oxygens_on_Hf": 0.56}}, "Si_O_Si_bridges": 41, "oxygens_on_one_Si": 14, "O_O_bonds": 0}, "structure_from_the_learned_potentials": {"cell_angstrom": [10.5, 10.5, 29.0], "elements": "O Si Si Si O O O Si O O O Si Si O Si O Si Si Si O Si O O Si O O O Si Si O O O O O Si O O Si O O Si O O O O Si O O Si O O O O Si O Si O O O Si Si O O Si O O O O O O O O Hf O O Hf O O O O Hf O O Hf Hf O Hf O O O Hf O Hf O O O O O Hf O Hf O O O Hf O O Hf O O Hf Hf O O Hf O O O O Hf Hf O O O O Hf O Hf O O Hf O O O Hf O O O Hf O Hf O O Hf Ti O Ge O O O Ge Ti O Ge O O Ge Ge O O O O O O O O O Ge", "tags": "111000111110010001101110010110011100010110000011001010110000011100100001212122111212211222111112212121112212111121222211221111222212112222221121111111111111111111111111", "positions_angstrom": [[1.861, 3.371, 11.477], [3.318, 2.884, 10.96], [6.734, 6.919, 9.078], [1.159, 3.825, 5.931], [6.919, 7.622, 5.946], [6.469, 1.469, 6.168], [9.962, 4.389, 9.922], [8.379, 4.425, 10.379], [7.284, 9.705, 13.459], [7.235, 0.53, 11.05], [4.164, 9.668, 11.148], [8.874, 3.632, 6.256], [10.361, 4.846, 8.431], [1.881, 1.542, 16.344], [3.841, 4.795, 5.734], [1.033, 4.197, 7.517], [7.846, 0.888, 6.845], [8.171, 1.26, 9.913], [3.226, 10.376, 10.054], [4.77, 3.497, 5.336], [4.848, 2.375, 13.681], [9.765, 0.847, 10.029], [2.723, 9.368, 13.296], [8.081, 8.376, 6.83], [1.217, 0.791, 8.167], [8.307, 4.879, 11.929], [1.856, 8.238, 7.348], [3.785, 8.68, 12.371], [0.456, 10.476, 9.355], [8.982, 2.022, 6.55], [10.392, 9.069, 8.8], [4.244, 2.749, 12.261], [6.035, 7.349, 10.488], [3.139, 2.273, 18.222], [2.26, 1.358, 7.065], [3.602, 4.779, 7.334], [3.718, 9.927, 8.558], [7.33, 0.611, 12.69], [2.317, 4.683, 5.142], [7.907, 2.876, 10.092], [1.416, 3.323, 13.059], [7.567, 8.204, 8.39], [1.594, 2.268, 5.916], [10.159, 4.002, 5.304], [4.715, 6.122, 5.413], [6.066, 3.047, 6.219], [5.76, 5.54, 12.504], [3.353, 1.448, 10.277], [0.318, 7.854, 7.824], [0.245, 6.421, 8.597], [9.836, 0.701, 17.953], [8.157, 9.908, 6.289], [10.392, 3.594, 13.522], [4.162, 3.597, 8.276], [0.082, 6.698, 18.626], [5.269, 6.915, 11.846], [7.372, 3.883, 5.694], [3.384, 2.216, 7.877], [7.768, 0.681, 8.431], [3.17, 9.232, 7.182], [5.41, 7.195, 6.423], [3.956, 3.9, 9.849], [7.567, 5.573, 9.504], [0.484, 5.22, 19.212], [5.585, 6.609, 7.938], [2.811, 0.039, 6.288], [1.659, 10.042, 10.363], [9.612, 7.793, 6.703], [8.996, 4.578, 7.579], [4.389, 8.449, 6.491], [5.712, 3.369, 7.79], [3.641, 7.16, 11.696], [4.338, 10.49, 23.429], [5.468, 8.439, 15.917], [5.81, 10.491, 22.044], [2.081, 0.121, 14.744], [3.045, 8.748, 23.801], [8.33, 6.99, 21.85], [7.306, 8.799, 20.167], [7.39, 10.484, 18.181], [0.99, 1.753, 18.431], [8.334, 3.49, 21.851], [0.264, 3.808, 18.424], [4.338, 3.491, 23.432], [6.922, 5.244, 22.336], [0.053, 8.856, 16.965], [3.372, 7.129, 19.675], [5.805, 6.992, 22.042], [0.239, 1.74, 23.852], [0.238, 8.742, 23.855], [3.41, 10.499, 19.733], [7.37, 7.07, 18.316], [8.671, 3.4, 19.724], [4.667, 1.585, 20.2], [2.429, 7.595, 17.878], [3.085, 10.492, 21.844], [5.486, 8.74, 23.857], [1.886, 8.526, 20.175], [9.59, 3.49, 23.432], [4.774, 7.14, 17.933], [1.672, 5.245, 22.33], [7.752, 3.096, 17.891], [5.397, 3.523, 18.829], [9.895, 1.84, 20.043], [1.675, 1.743, 22.329], [0.554, 6.994, 22.039], [7.677, 4.095, 14.507], [6.925, 1.741, 22.337], [2.032, 1.833, 20.241], [7.333, 1.763, 20.177], [6.132, 8.813, 18.413], [8.734, 7.1, 19.769], [5.81, 3.492, 22.045], [5.48, 2.181, 16.588], [1.674, 8.743, 22.328], [0.559, 10.492, 22.038], [0.237, 5.242, 23.855], [5.483, 5.242, 23.858], [4.582, 8.726, 19.932], [3.688, 3.366, 19.871], [9.588, 6.992, 23.432], [8.336, 10.485, 21.852], [7.246, 5.185, 20.124], [6.205, 1.569, 13.415], [4.392, 5.405, 19.877], [8.77, 0.121, 19.712], [3.083, 3.493, 21.848], [9.593, 10.489, 23.431], [8.296, 5.244, 23.806], [8.299, 1.743, 23.807], [9.286, 10.216, 16.273], [3.043, 5.247, 23.801], [1.759, 10.324, 18.553], [6.293, 4.929, 16.628], [6.924, 8.741, 22.335], [3.078, 7.001, 21.846], [0.558, 3.494, 22.04], [3.046, 1.744, 23.8], [4.335, 6.993, 23.43], [5.487, 1.741, 23.858], [5.986, 5.451, 18.54], [7.867, 8.944, 15.915], [8.296, 8.741, 23.808], [6.02, 1.612, 18.554], [6.982, 3.414, 16.103], [1.9, 5.239, 20.018], [0.923, 8.604, 18.457], [0.048, 0.064, 14.736], [8.751, 1.747, 15.569], [3.609, 6.531, 15.182], [3.552, 2.306, 16.456], [9.862, 1.879, 14.131], [3.267, 4.058, 16.455], [3.771, 7.833, 16.392], [7.532, 6.922, 14.064], [5.056, 3.81, 14.471], [3.619, 4.823, 14.938], [7.351, 5.338, 13.33], [9.84, 8.873, 19.574], [5.286, 8.171, 13.009], [1.443, 1.746, 13.522], [8.771, 1.341, 12.837], [4.824, 10.452, 18.195], [3.824, 1.549, 14.703], [2.41, 4.389, 13.785], [9.694, 5.173, 20.227], [2.91, 9.286, 15.968], [6.773, 8.436, 14.626]]}, "structure_after_r2SCAN": {"cell_angstrom": [10.5, 10.5, 29.0], "elements": "O Si Si Si O O O Si O O O Si Si O Si O Si Si Si O Si O O Si O O O Si Si O O O O O Si O O Si O O Si O O O O Si O O Si O O O O Si O Si O O O Si Si O O Si O O O O O O O O Hf O O Hf O O O O Hf O O Hf Hf O Hf O O O Hf O Hf O O O O O Hf O Hf O O O Hf O O Hf O O Hf Hf O O Hf O O O O Hf Hf O O O O Hf O Hf O O Hf O O O Hf O O O Hf O Hf O O Hf Ti O Ge O O O Ge Ti O Ge O O Ge Ge O O O O O O O O O Ge", "tags": "111000111110010001101110010110011100010110000011001010110000011100100001212122111212211222111112212121112212111121222211221111222212112222221121111111111111111111111111", "positions_angstrom": [[2.256, 3.541, 11.693], [3.556, 2.867, 11.015], [6.762, 6.905, 9.054], [1.159, 3.825, 5.931], [6.919, 7.622, 5.946], [6.469, 1.469, 6.168], [10.006, 4.324, 9.896], [8.419, 4.386, 10.32], [7.596, 9.657, 13.515], [7.52, 0.458, 11.105], [4.229, 9.699, 11.097], [8.874, 3.632, 6.256], [10.361, 4.846, 8.431], [2.776, 1.551, 16.447], [3.841, 4.795, 5.734], [1.033, 4.197, 7.517], [7.846, 0.888, 6.845], [8.253, 1.25, 9.88], [3.24, 10.387, 10.049], [4.77, 3.497, 5.336], [5.391, 2.409, 13.563], [9.847, 0.906, 9.975], [2.931, 9.381, 13.289], [8.081, 8.376, 6.83], [1.217, 0.791, 8.167], [8.479, 4.797, 11.873], [1.856, 8.238, 7.348], [3.981, 8.691, 12.334], [0.491, 10.462, 9.344], [8.982, 2.022, 6.55], [10.392, 9.069, 8.8], [4.647, 2.574, 12.165], [6.124, 7.373, 10.458], [4.282, 2.086, 18.229], [2.26, 1.358, 7.065], [3.602, 4.779, 7.334], [3.718, 9.927, 8.558], [7.78, 0.533, 12.711], [2.317, 4.683, 5.142], [7.916, 2.848, 10.056], [1.826, 3.421, 13.253], [7.567, 8.204, 8.39], [1.594, 2.268, 5.916], [10.159, 4.002, 5.304], [4.715, 6.122, 5.413], [6.066, 3.047, 6.219], [6.01, 5.61, 12.504], [3.29, 1.467, 10.319], [0.318, 7.854, 7.824], [0.245, 6.421, 8.597], [10.94, 0.61, 17.979], [8.157, 9.908, 6.289], [10.758, 3.507, 13.617], [4.162, 3.597, 8.276], [1.32, 6.57, 18.646], [5.449, 6.967, 11.862], [7.372, 3.883, 5.694], [3.384, 2.216, 7.877], [7.768, 0.681, 8.431], [3.17, 9.232, 7.182], [5.41, 7.195, 6.423], [4.09, 3.877, 9.858], [7.598, 5.555, 9.491], [1.678, 5.078, 19.225], [5.585, 6.609, 7.938], [2.811, 0.039, 6.288], [1.684, 10.016, 10.356], [9.612, 7.793, 6.703], [8.996, 4.578, 7.579], [4.389, 8.449, 6.491], [5.712, 3.369, 7.79], [3.802, 7.146, 11.734], [5.586, 10.318, 23.455], [6.266, 8.323, 16.027], [7.059, 10.32, 22.07], [2.745, 0.207, 14.766], [4.294, 8.576, 23.827], [9.579, 6.818, 21.876], [8.48, 8.628, 20.222], [8.6, 10.249, 18.15], [2.118, 1.605, 18.474], [9.582, 3.319, 21.877], [1.399, 3.663, 18.459], [5.586, 3.319, 23.458], [8.171, 5.072, 22.362], [1.06, 8.714, 17.068], [4.606, 6.931, 19.702], [7.054, 6.82, 22.068], [1.487, 1.568, 23.878], [1.487, 8.57, 23.881], [4.597, 10.388, 19.746], [8.624, 6.932, 18.353], [9.869, 3.25, 19.735], [5.863, 1.449, 20.204], [3.666, 7.566, 17.828], [4.333, 10.32, 21.87], [6.734, 8.568, 23.883], [3.064, 8.302, 20.162], [10.838, 3.319, 23.458], [6.053, 6.919, 18.197], [2.92, 5.073, 22.356], [8.858, 2.897, 17.99], [6.5, 3.369, 18.782], [11.081, 1.677, 20.121], [2.924, 1.571, 22.355], [1.802, 6.822, 22.065], [8.055, 3.974, 14.372], [8.174, 1.569, 22.363], [3.246, 1.668, 20.275], [8.506, 1.568, 20.19], [7.23, 8.603, 18.551], [9.947, 6.945, 19.797], [7.058, 3.32, 22.071], [6.45, 2.115, 16.512], [2.923, 8.572, 22.354], [1.807, 10.321, 22.064], [1.485, 5.07, 23.881], [6.732, 5.07, 23.884], [5.722, 8.607, 20.033], [4.854, 3.228, 19.885], [10.836, 6.82, 23.458], [9.584, 10.313, 21.878], [8.486, 4.998, 20.16], [6.776, 1.656, 13.344], [5.612, 5.207, 20.03], [9.94, -0.007, 19.748], [4.331, 3.322, 21.874], [10.841, 10.317, 23.457], [9.545, 5.072, 23.832], [9.547, 1.572, 23.833], [10.177, 9.978, 16.472], [4.291, 5.075, 23.827], [2.882, 10.177, 18.603], [7.501, 4.812, 16.71], [8.172, 8.57, 22.361], [4.327, 6.829, 21.872], [1.806, 3.322, 22.066], [4.295, 1.572, 23.826], [5.583, 6.821, 23.456], [6.735, 1.569, 23.884], [7.209, 5.284, 18.597], [8.774, 8.791, 15.794], [9.545, 8.569, 23.834], [7.193, 1.503, 18.545], [7.965, 3.241, 16.034], [3.116, 5.068, 19.994], [2.066, 8.48, 18.534], [0.733, 0.069, 14.883], [9.385, 1.734, 15.628], [4.323, 6.533, 15.161], [4.517, 2.261, 16.459], [10.406, 1.735, 14.139], [4.173, 4.016, 16.524], [4.53, 7.915, 16.248], [7.961, 6.835, 13.995], [5.476, 3.885, 14.253], [4.149, 4.828, 14.983], [7.592, 5.28, 13.286], [11.02, 8.74, 19.657], [5.497, 8.262, 12.923], [1.999, 1.841, 13.667], [9.301, 1.078, 12.896], [6.022, 10.296, 18.239], [4.536, 1.552, 14.698], [2.695, 4.485, 14.116], [10.922, 5.039, 20.27], [3.746, 9.383, 15.863], [7.496, 8.371, 14.7]]}, "run_times": ["melt and quench of 2 cells with the learned potential PET-MAD, 64 runs (168 atoms): 2,478 to 6,967 s each on 4 vCPUs (AMD EPYC, Intel Xeon).", "r²SCAN relaxation, 127 runs (168 atoms): 91 to 1,007 s each on 16 vCPUs (AMD EPYC, Intel Xeon).", "HSE06 single point, 4 runs (168 atoms): 656 to 1,028 s each on 16 vCPUs (AMD EPYC, Intel Xeon)."]}